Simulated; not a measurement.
{"formula": "FrCl4", "space_group": "P1", "property": "refractive index and optical absorption", "method": {"name": "r²SCAN+rVV10 by independent particles, moved to HSE06's gap, without excitons, local fields, phonons or spin–orbit coupling", "program": "dft", "known_error": "In our tests on 54 crystals with direct gaps over 1.2 eV, it missed the refractive index measured below the gap by 3% on average, while Abbe numbers were about a quarter too high, and absorption near the edge was often only half the measured."}, "notes": ["Local fields, which are strong in a molecule or a molecular ion, would lower the index most along its bonds, and can halve the birefringence.", "The onsets share the error of HSE06's gap. In our tests on 150 semiconductors to which it gave 1 to 4 eV, HSE06 missed the measured gap by 0.3 eV on average, and was up to about 1 eV too narrow in ionic ones.", "Coordinates of k are in the reciprocal axes of the conventional cell.", "The remaining notes are on the crystal's structure and ground state.", "Nearly all the compounds of Fr from which the hull is built are copies of like elements' compounds, so a missing competing phase is likelier than usual.", "DFT overbinds the Cl₃⁻ ion. In our test of the free ion, Cl⁻ and Cl₂ bind by 1.07 eV in CCSD(T), but by 1.50 in r²SCAN and 1.29 in HSE06. So a crystal that holds it can seem more stable than it is, by about that difference for each ion. In our tests on three salts of Br₃⁻ and I₃⁻, which are measured from the solid halogens, r²SCAN and HSE06 differed by under 0.1 eV, against 0.6 to 0.7 for those of F₃⁻.", "The gap of a halide in r²SCAN+rVV10 is typically 25 to 35% too narrow, by our tests."], "caution": "The crystal's structure or ground state is in some doubt; see the notes after the results.", "values": {"refractive_index_at_long_wavelengths": 1.99, "electronic_permittivity": 4.08, "refractive_index_at_589_nm": 2.16, "refractive_index_at_589_nm_by_polarisation": {"at 40° from c": 1.61, "at 50° from a": 2.0, "at 47° from b": 2.87}, "birefringence_at_long_wavelengths": 0.883, "birefringence_at_589_nm": 1.258, "abbe_number": 5.6, "onset_of_direct_absorption_at_1_per_μm_eV": 3.03, "onset_above_band_gap_eV": 0.0, "onset_of_direct_absorption_at_10_per_μm_eV": 3.03, "direct_absorption_at_589_nm_per_μm": 0, "efficiency_of_an_ideal_solar_cell_0.5_μm_thick_by_direct_absorption_percent": 4.2}, "structure": {"cell": {"a": 5.441, "b": 6.985, "c": 9.313, "alpha": 94.45, "beta": 91.87, "gamma": 105.21}, "sites": [["Fr", "1a", 0, 0, 0], ["Fr", "1a", 0.523, 0.5825, 0.4972], ["Cl", "1a", 0.1094, 0.8123, 0.3234], ["Cl", "1a", 0.3312, 0.6082, 0.1182], ["Cl", "1a", 0.5118, 0.0699, 0.3206], ["Cl", "1a", 0.5222, 0.4712, 0.9707], ["Cl", "1a", 0.4902, 0.9835, 0.7528], ["Cl", "1a", 0.7773, 0.2922, 0.7428], ["Cl", "1a", 0.8751, 0.2949, 0.3095], ["Cl", "1a", 1.0467, 0.6034, 0.7378]], "relaxed_in": "r²SCAN+rVV10", "starting_structure": "a guess, made by putting other elements into another crystal's structure, with its cell estimated from like compounds, by learned potentials and a fit to DFT's volumes"}, "ground_state": {"method": "r²SCAN+rVV10", "program": "dft", "energy_above_hull_meV_per_atom": 23, "magnetic_order": "none"}, "notes_on_the_results": {"notes": ["Every transition is moved up by 0.60 eV, which makes the least direct gap 3.03 eV, as in HSE06. That is also its band gap.", "The transition across r²SCAN+rVV10's least direct gap, at the zone-boundary point k = (0.5, 0, −0.5), is allowed: its Kane energy 2|p|²/m is 5.74 eV, as a mean over polarisations.", "Some polarisation reaches 1 per μm at 3.03 eV, and at 3.76 eV all of them do, a spread of 0.73 eV. The first polarisation lies at 42° from b and the last at 43° from c, 87° apart.", "Up to 10 eV, the mean ε₂, smoothed by 0.1 eV, has 5 peaks, of which the lowest in energy and the most prominent are 6.7 at 3.1 eV, 5.3 at 4.1 eV, 4.9 at 4.6 eV and 1.3 at 5.9 eV.", "The mean indices, the absorption, its onsets and the efficiency are from n and k averaged over the three principal polarisations, whose permittivities are the eigenvalues of the complex tensor. The electronic permittivity is the mean of those eigenvalues in the static limit, and so needn't be the mean index squared.", "Sunlight (AM1.5G) offers 1.7 mA/cm² above the band gap of 3.03 eV, of which a film 500 nm thick on a mirror, with no reflection at its front, absorbs 1.7. With only the radiative loss of a perfect absorber with that gap, a film's efficiency would be 4.2%.", "At photon energies where a polarisation has a negative ε₁ and an ε₂ under 0.05, it reflects light and hardly absorbs it, so its k counts as zero in the absorption, the onsets and the efficiency.", "The remaining notes are on the crystal's structure and ground state.", "The crystal's relaxation moved far from the starting structure.", "Another structure of this formula, one built by analogy with a form of CsI₄, in space group P2_1/c, lies 8 meV per atom below the crystal."]}, "run_times": {"this_property": ["HSE06 single point with band energies (10 atoms, 32 k-points, bands at 9 k-points): 15 s on 16 vCPUs (AMD EPYC).", "r²SCAN+rVV10 single point with independent-particle optics (10 atoms, 60 k-points, 59 empty bands, k·p interpolation between the k-points): 8.4 min on 4 vCPUs (AMD EPYC).", "r²SCAN+rVV10 single point with independent-particle optics (10 atoms, 60 k-points, 1 k-point for the optics, 21 empty bands): 1.8 min on 16 vCPUs (Intel Xeon).", "Together these used 67 vCPU-minutes."]}}